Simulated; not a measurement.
{"formula": "Bi2FeCrO6", "space_group": "R3", "property": "relaxed structure and formation energy", "method": {"name": "r²SCAN+U (U = 2.5 eV on Fe and 1 eV on Cr)", "program": "dft", "known_error": "On oxides and halides with a U in our tests, it missed measured formation enthalpies by 0.03 eV per atom and volumes by 1% on average. Its competing phases and elements may have used one too. Put on one zero, their energies agreed within 0.13 meV per atom in nine of ten, but about one magnetic run in fifty ended in another state."}, "notes": ["A learned potential took the relaxation's first steps, and DFT finished it. No distortion of lower symmetry was looked for, except any that an order of spins or orbitals brings, so the crystal may be unstable against one.", "The values with spin–orbit coupling rest on a further run, with no atom moved and the spins started along c. All the others leave it out. In our tests on four compounds of Pb, formation energies lay 0.12 eV per atom below measured enthalpies on average without the coupling, and 0.03 below with it.", "The hull is built from a list of measured and predicted phases of these elements, in the same method. Most of those were relaxed by a learned potential and then loosely by DFT, which in a few left the potential's cell as it was.", "The energies of the metals with a U, and of O₂, F₂ and Cl₂, each have a shift that is fitted to measured formation enthalpies.", "A label such as Bi1 counts that element's sites, in the structure's order.", "The formation energy is relative to rhombohedral Bi, Fe's fitted energy, Cr's fitted energy and O₂'s fitted energy.", "Our list of phases has no other structure of this formula, so none was compared.", "The relaxed crystal is itself among the listed phases, one from the Materials Project.", "In our tests on oxides, the gap in r²SCAN with a U missed measured ones by 0.5 eV on average, and was about as often too wide as too narrow.", "r²SCAN+U can choose the wrong magnetic order, or give one to a crystal that really has none."], "structure": {"cell": {"a": 5.555, "c": 13.759}, "sites": [["Bi", "3a", 0, 0, 0], ["Bi", "3a", 0, 0, 0.4966], ["Fe", "3a", 0, 0, 0.223], ["Cr", "3a", 0, 0, 0.7167], ["O", "9b", 0.1052, 0.3488, 0.787], ["O", "9b", 0.1108, 0.7569, 0.2891]], "relaxed_in": "r²SCAN+U (U = 2.5 eV on Fe and 1 eV on Cr)", "before_relaxation": {"source": "a calculated one from the Materials Project", "space_group": "R3", "cell": {"a": 5.612, "c": 13.96}, "sites": [["Bi", "3a", 0, 0, 0], ["Bi", "3a", 0, 0, 0.4971], ["Fe", "3a", 0, 0, 0.2219], ["Cr", "3a", 0, 0, 0.7172], ["O", "9b", 0.0999, 0.3502, 0.7889], ["O", "9b", 0.1031, 0.7518, 0.29]]}}, "values": {"formation_energy_eV_per_atom": -1.686, "energy_above_hull_meV_per_atom": 20, "band_gap_eV": 1.83, "gap_is_direct": false, "least_direct_gap_eV": 1.85, "density_g_per_cm3": 8.42, "volume_Å3_per_atom": 12.26, "magnetic_order": "ferrimagnetic", "kind_of_order_is_decided_in_this_method": true, "net_moment_μB_per_formula_unit": 2.0, "formation_energy_with_spin_orbit_eV_per_atom": -1.591, "band_gap_with_spin_orbit_eV": 1.78, "dimensions_of_bonding": 3, "is_polar": true, "nearest_neighbours_Å": {"Cr–O": 1.97, "Fe–O": 1.97, "Bi–O": 2.29}, "neighbours": {"Bi1": "6 O (3 at 2.29 and 3 at 2.49 Å)", "Bi2": "6 O (3 at 2.32 and 3 at 2.47 Å)", "Fe": "6 O (3 at 1.97 and 3 at 2.12 Å) [FeO₆ octahedron, angles 80 to 100°]", "Cr": "6 O (3 at 1.97 and 3 at 2.02 Å) [CrO₆ octahedron, angles 83 to 98°]", "O1": "1 Cr at 1.97 Å, 1 Fe at 2.12 Å and 2 Bi at 2.29 and 2.47 Å", "O2": "1 Fe at 1.97 Å, 1 Cr at 2.02 Å (Fe–O–Cr 155°) and 2 Bi at 2.32 and 2.49 Å"}, "shortest_distances_of_other_pairs_Å": {"Bi–Cr": 3.03, "Bi–Fe": 3.07, "Fe–Cr": 3.89, "Bi–Bi": 3.92}, "lowest_mixture_of_other_formulas": [{"formula": "Bi2O3", "space_group": "P2_1/c", "share_of_atoms": 0.5, "formation_energy_eV_per_atom": -1.373, "structure_is_from": "the Materials Project"}, {"formula": "Cr2O3", "space_group": "R-3c", "share_of_atoms": 0.25, "formation_energy_eV_per_atom": -2.375, "structure_is_from": "the Materials Project"}, {"formula": "Fe2O3", "space_group": "R-3c", "share_of_atoms": 0.25, "formation_energy_eV_per_atom": -1.703, "structure_is_from": "the Materials Project"}], "energy_above_that_mixture_meV_per_atom": 20}, "measured": ["Measured on Bi2FeCrO6 (phase not stated): band gap 1.5 eV (solar cell absorber, gap depends on Fe/Cr ordering).", "Measured on CrFe(BiO3)2 (alloy, R3c): band gap 2.7 eV (film, optical transmission)."], "notes_on_the_results": {"notes": ["Through its 6 O, Bi1 shares a face with 1 Fe, edges with 3 Cr, and corners with 6 Bi (Bi–O–Bi 111°) and 3 Fe. Through its 6 O, Bi2 shares a face with 1 Cr, edges with 3 Fe, and corners with 6 Bi (Bi–O–Bi 111°) and 3 Cr. Through its 6 O, Fe shares a face with 1 Bi, edges with 3 Bi, and corners with 3 Bi and 6 Cr. Through its 6 O, Cr shares a face with 1 Bi, edges with 3 Bi, and corners with 3 Bi and 6 Fe.", "Occupations of the d shells' natural orbitals, out of 1 for each spin, with U = 1 eV on Cr and 2.5 eV on Fe: Fe, majority 1.00 × 3, 0.99 × 2 and minority 0.25 × 2, 0.11 × 2, 0.10; Cr, majority 0.98 × 3, 0.29 × 2 and minority 0.25 × 2, 0.10 × 2, 0.09.", "The band gap is indirect, from the zone-boundary point k = (0, 0, 1.5) to the zone-boundary point k = (0.5, 0, 0.5). Both edges of the gap belong to the minority spin. The least direct gap within one spin lies at the zone-boundary point k = (0, 0, 1.5). Here k is in the reciprocal axes of the conventional cell."]}, "run_times": {"relaxation_and_ground_state": ["r²SCAN+U single point, 13 runs: from 5 s (10 atoms, 4×4×4 k-mesh, spin-polarised, light settings) to 81 s (10 atoms, 7×7×7 k-mesh, spin-polarised) on 4 vCPUs, summing to 5.1 min.", "r²SCAN+U relaxation, 3 runs (spin-polarised): from 13 s (10 atoms, 4×4×4 k-mesh, 7 steps) to 1.8 min (20 atoms, 36 k-points, 8 steps) on 4 vCPUs, summing to 2.2 min.", "r²SCAN+U single point with band energies, 2 runs (10 atoms, 7×7×7 k-mesh, spin-polarised): 66 s (bands at 92 k-points) and 2.3 min (bands at 51 k-points) on 4 vCPUs.", "r²SCAN+U single point with band energies (10 atoms, 4×4×4 k-mesh, bands at 15 k-points, spin-polarised): 3 s on one H100 GPU.", "r²SCAN+U+SOC single point with band energies (10 atoms, 4×4×4 k-mesh, bands at 15 k-points): 3.1 min on 4 vCPUs (Intel Xeon Platinum 8488C).", "Together these used 55 vCPU-minutes and 3 s of an H100."]}}